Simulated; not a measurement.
{"formula": "Mo3SeBr7", "space_group": "P3m1", "property": "electric field gradients and quadrupole couplings", "method": {"name": "r²SCAN+U+rVV10 (U = 2.7 eV on Mo)", "program": "dft", "known_error": "In our tests on 74 crystals, none a known magnet or with a U, 83 quadrupole couplings lay typically 10% from the measured ones, but small ones can be far off, and in four salts with nearly degenerate d orbitals Fe's Mössbauer splittings were mostly 1.6 to 3 times too large."}, "notes": ["The gradients are for atoms at rest. Vzz is the tensor's principal value of largest size. A coupling is the size of eQVzz/h, for the isotope's tabulated quadrupole moment Q (Stone, IAEA, INDC(NDS)-0833, 2021). A site's number counts its element's sites in the structure's order.", "The gradients are those of the magnetic state, whose order, uneven filling of the orbitals or slight distortion can give a site a gradient or an asymmetry that the structure's symmetry forbids. Where it makes a site's atoms differ, the largest is given. An NQR line leaves out the hyperfine field of that order, which would split it.", "The remaining notes are on the crystal's structure and ground state.", "r²SCAN+U+rVV10 can choose the wrong magnetic order, or give one to a crystal that really has none."], "caution": "The crystal's structure or ground state is in some doubt; see the notes after the results.", "structure": {"cell": {"a": 7.632, "c": 6.128}, "sites": [["Mo", "3d", 0.1636, 0.8364, 0], ["Se", "1a", 0, 0, 0.2316], ["Br", "1b", "1/3", "2/3", 0.7426], ["Br", "3d", 0.4965, 0.5035, 0.2365], ["Br", "3d", 0.837, 0.163, 0.754]], "relaxed_in": "r²SCAN+U+rVV10 (U = 2.7 eV on Mo)", "starting_structure": "a calculated one, made by putting other elements into a structure from the Materials Project or the Crystallography Open Database and relaxing it with the learned potential PET-OMat"}, "values": {"sites": {"Mo": {"Vzz_1e21_V_per_m2": -1.26, "asymmetry": 0.54, "isotope": "95Mo", "quadrupole_coupling_size_MHz": 0.673, "highest_NQR_line_MHz": 0.192}, "Se": {"Vzz_1e21_V_per_m2": -8.17, "asymmetry": 0.0}, "Br1": {"Vzz_1e21_V_per_m2": -2.63, "asymmetry": 0.0, "Vzz_axis": "along c", "isotope": "79Br", "quadrupole_coupling_size_MHz": 19.6, "highest_NQR_line_MHz": 9.8}, "Br2": {"Vzz_1e21_V_per_m2": -28.9, "asymmetry": 0.34, "Vzz_axis": "at 90° to its shortest bond (to Mo)", "isotope": "79Br", "quadrupole_coupling_size_MHz": 216, "highest_NQR_line_MHz": 110}, "Br3": {"Vzz_1e21_V_per_m2": -28.8, "asymmetry": 0.12, "Vzz_axis": "at 90° to its shortest bond (to Mo)", "isotope": "79Br", "quadrupole_coupling_size_MHz": 215, "highest_NQR_line_MHz": 108}}}, "ground_state": {"method": "r²SCAN+U+rVV10", "program": "dft", "energy_above_hull_meV_per_atom": 11, "magnetic_order": "ferromagnetic", "kind_of_order_is_decided_in_this_method": false}, "notes_on_the_results": {"notes": ["By Löwdin's projections, Br1's p orbital along the axis of Vzz holds 1.79 electrons, and the two across it 1.77 each on average; Br2's p orbital along the axis of Vzz holds 1.94 electrons, and the two across it 1.71 each on average; Br3's p orbital along the axis of Vzz holds 1.94 electrons, and the two across it 1.71 each on average. These counts move charge from anions to cations, so they compare only between sites with like neighbours, and to about 0.03 electron. In our tests such counts followed large changes of a gradient, but not always those of about 10%.", "The remaining notes are on the crystal's structure and ground state.", "The crystal's relaxation moved far from the starting structure.", "The magnetic order is undecided, since the runs disagree on how the lowest states rank.", "A U works against bonds between atoms of Mo or W, and favours moments in their place. In this crystal, atoms of Mo or W have moments, and their polyhedra share edges or faces. Not all such neighbours really bond. But if these do, their moments, their couplings and the gap may be false, and a form with shorter bonds may be more stable.", "The gap in r²SCAN+U+rVV10 may be too narrow, but a U on Mo or W can also open a gap in a crystal that is really a metal."]}, "run_times": {"this_property": ["r²SCAN+U+rVV10 single point with electric field gradients (11 atoms, 162 k-points, spin-polarised): 26 s on 16 vCPUs (Intel Xeon).", "r²SCAN+U+rVV10 single point (11 atoms, 162 k-points, spin-polarised): 29 s on 16 vCPUs (Intel Xeon).", "Together these used 15 vCPU-minutes."]}}